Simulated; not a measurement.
{"material": "amorphous SiO₂/largely crystalline HfO₂ with an oxide layer of Ho, at 3.6×10¹⁴ cations/cm²", "family": "thinner and thicker dipole layers between amorphous silica and largely crystalline hafnia", "design": {"dopant": "Ho", "codopant": null, "share": 50, "cations": 4}, "added_cations_1e14_per_cm2": {"Ho": 3.63}, "method": "Learned potentials made this structure. NEP89 quenched the two films, and PET-MAD relaxed them, and then, with every mass set to 25 u, melted the middle of the stack at 5000 K, held it at 3200 K for 4.5 ps, cooled it to 1400 K in 9 ps and then to 100 K, and relaxed it. r²SCAN in our DFT code at 500 eV (PAW, Γ point, dipole correction) then relaxed it for up to 12 steps, towards 0.12 eV/Å. Atoms tagged 0 stayed where the potentials put them, and those tagged 2 moved as one body. The undoped stacks' and crystalline oxides' values were calculated beforehand in our DFT code, with the same PAW files. A threshold shift is the vacuum step of a blank, which is the same stack with a layer of HfO₂, less this stack's. The learned potential is poor for open 4f shells, so it melted Y in place of Ho, and only the DFT relaxation tells the two apart. There Ho is trivalent, with its 4f electrons held in the core, so their levels are left out of the gap. The blank's layer has as many cations as this one. What HSE06 adds to the blank is taken from a blank with eight. No cell was tested for whether bonds still join the silica to the hafnia.", "check_against_measurements": "At this dose the method failed its check. With La, Al and Y, mean shifts from the blank were 0.165 V off, where predicting no shift gives 0.166, though the three came out in the measured order. From the stack with no layer, which wasn't the check's zero, they were 0.05 V off. The measured values were interpolated or scaled from other doses, and the other elements and quantities are unchecked at this one. No measured shift was compared for Ho.", "limits": "There is no silicon channel, gate metal or fixed charge, and the layer was put at the interface by hand. The potentials have no explicit long-range electrostatics. PET-MAD's energies favour large dipoles more than r²SCAN's do, so it probably exaggerates differences between layers. The slab's free faces can set its gap. The melt's height is fixed by an assumed volume for each oxide, which the added thickness mostly repeats.", "note": "This is one small glass. Its step scatters from glass to glass by 0.6 to 1.2 V, depending on the layer, so only the mean of many is a prediction. A state's shares are as our DFT code divides it among the atoms, and another division would give other shares.", "caution": "Some of these results are doubtful; see the notes after them.", "zero_of_the_shifts": "The blank only adds HfO₂ to HfO₂, which should shift nothing, yet its vacuum step lies 0.21 ± 0.05 V from that of the stack with no layer, for an unknown cause. So the zero of these shifts is unsure by about that much, and those from the blank were mostly more negative than the measured ones. This layer's mean shift is negative from the blank and positive from the stack with no layer, so the calculation doesn't show which way it moves a threshold.", "threshold_shift_of_all_cells_V": {"mean": -0.063, "standard_error": 0.062, "cells": 128, "mean_from_the_stack_with_no_layer": 0.15}, "r2SCAN": {"vacuum_step_hafnia_less_silica_eV": -1.395, "slab_gap_eV": 4.133, "highest_filled_state_shares": {"O": 0.93, "Si": 0.02, "Hf": 0.04, "Ho": 0.01}, "lowest_empty_state_shares": {"O": 0.57, "Si": 0.01, "Hf": 0.34, "Ho": 0.08}, "threshold_shift_V": 0.082, "largest_force_left_eV_per_angstrom": 0.076, "dopants": {"Ho": {"effective_coordination_number": 4.5, "oxygen_bond_angstrom": 2.182, "share_of_its_oxygens_on_Si": 0.56, "share_of_its_oxygens_on_Hf": 0.5}}, "Si_O_Si_bridges": 43, "oxygens_on_one_Si": 10, "O_O_bonds": 0}, "structure_from_the_learned_potentials": {"cell_angstrom": [10.5, 10.5, 28.0], "elements": "O Si O Si O O O Si Si Si Si O O O O O O O Si O O O O O O O O Si Si O O O Si Si Si Si O O O O O Si O Si Si O O Si O O O Si Si Si O O Si O O O O O O O O O O Si Si O O Si O O O O Hf O Hf O Hf O O O O O O O Hf O O O O Hf O Hf Hf Hf Hf Hf O O O O O O O O Hf Hf O O O O O O O O Hf Hf O O Hf O Hf O O Hf O Hf O Hf O O Hf O Hf O Hf Hf O Hf O O O Ho O Ho Ho Ho O O O O", "tags": "1110001101110111100011001101110100101100111100011110000000010000010000011221121111111212211212212211222212111121112221121222222221121121221211221111111111", "positions_angstrom": [[0.534, 4.941, 11.941], [1.873, 1.087, 12.494], [6.43, 2.539, 10.026], [8.991, 2.382, 6.512], [5.299, 9.043, 7.411], [9.316, 6.219, 5.426], [2.886, 7.197, 11.49], [9.465, 1.306, 11.401], [4.609, 7.704, 7.994], [1.119, 3.638, 11.21], [5.423, 1.988, 11.227], [1.885, 0.589, 10.893], [9.418, 9.768, 7.773], [0.258, 4.374, 16.676], [6.952, 5.794, 9.896], [3.171, 4.764, 12.165], [4.012, 5.427, 9.765], [3.86, 3.095, 8.299], [1.38, 1.75, 6.871], [6.755, 5.609, 5.418], [1.882, 2.744, 12.35], [5.066, 7.756, 9.574], [10.026, 8.776, 5.425], [5.055, 3.831, 6.159], [5.875, 0.534, 11.715], [8.531, 0.996, 10.128], [8.08, 2.36, 7.866], [3.834, 5.892, 11.321], [9.663, 5.768, 11.682], [1.45, 8.982, 12.407], [10.437, 7.407, 7.623], [5.522, 2.992, 12.533], [5.292, 5.45, 6.092], [2.692, 6.386, 6.443], [2.847, 1.14, 9.642], [8.342, 5.941, 9.051], [5.33, 6.328, 11.804], [9.554, 5.59, 10.038], [0.071, 2.704, 6.784], [8.96, 0.892, 5.807], [1.9, 3.933, 9.821], [2.569, 7.872, 12.926], [10.405, 2.527, 10.926], [0.089, 8.746, 11.511], [9.948, 10.167, 6.275], [8.339, 5.241, 7.611], [8.464, 3.611, 5.593], [7.417, 1.609, 9.136], [9.69, 10.116, 11.756], [0.583, 0.926, 13.488], [8.488, 5.091, 12.504], [4.161, 2.634, 6.777], [5.199, 0.071, 7.926], [8.218, 5.172, 5.992], [0.951, 0.298, 6.272], [2.693, 2.35, 6.105], [10.4, 7.28, 5.992], [2.547, 5.174, 7.536], [3.906, 0.121, 8.904], [0.083, 8.627, 9.894], [8.208, 7.57, 8.892], [5.4, 6.366, 7.459], [3.919, 6.022, 5.408], [6.625, 0.3, 8.633], [1.715, 1.569, 8.434], [3.899, 2.028, 10.591], [4.995, 1.237, 6.8], [9.597, 8.398, 8.623], [3.162, 4.442, 8.864], [3.12, 7.67, 7.337], [1.366, 6.71, 5.591], [6.193, 7.081, 10.592], [4.853, 5.053, 14.364], [1.795, 9.708, 22.587], [1.796, 6.21, 22.592], [10.406, 1.391, 16.528], [4.65, 4.276, 18.353], [1.794, 2.707, 22.588], [8.218, 7.168, 16.055], [8.572, 1.644, 12.72], [6.555, 9.658, 17.253], [2.826, 3.881, 17.96], [8.364, 2.936, 18.188], [5.073, 6.218, 18.868], [3.863, 7.175, 16.428], [4.2, 4.46, 20.578], [7.066, 8.159, 11.379], [9.45, 4.465, 20.577], [2.946, 7.958, 22.163], [5.155, 9.306, 18.59], [0.36, 2.718, 18.853], [9.454, 7.958, 20.578], [0.078, 9.888, 18.89], [2.943, 0.958, 22.16], [6.721, 0.96, 20.774], [1.812, 7.714, 15.974], [0.36, 9.708, 21.058], [5.611, 6.209, 21.062], [3.887, 7.759, 18.471], [10.15, 8.019, 18.386], [9.447, 0.964, 20.575], [1.475, 4.46, 20.773], [9.487, 9.712, 22.526], [9.485, 2.712, 22.528], [8.228, 8.431, 17.732], [9.488, 6.21, 22.534], [7.131, 6.295, 14.621], [5.675, 3.988, 16.666], [9.586, 1.151, 18.404], [9.563, 4.548, 18.273], [6.725, 4.461, 20.772], [2.75, 2.346, 15.555], [2.125, 9.556, 15.81], [1.918, 7.846, 18.075], [4.197, 0.959, 20.578], [7.048, 6.209, 22.591], [4.238, 9.71, 22.536], [10.269, 7.583, 16.344], [6.766, 2.395, 17.024], [8.192, 0.96, 22.16], [8.361, 10.035, 14.608], [4.238, 6.207, 22.531], [8.197, 7.959, 22.162], [1.48, 7.959, 20.772], [2.943, 4.457, 22.162], [7.044, 2.712, 22.589], [6.728, 7.958, 20.774], [5.607, 2.711, 21.062], [7.046, 9.708, 22.588], [9.352, 1.174, 14.643], [7.818, 0.593, 17.709], [5.608, 9.708, 21.063], [6.345, 8.229, 15.904], [8.275, 5.697, 17.282], [0.358, 2.71, 21.059], [7.878, 2.564, 15.242], [8.195, 4.46, 22.161], [1.472, 0.959, 20.771], [1.452, 2.901, 16.977], [0.36, 6.21, 21.062], [5.652, 2.669, 18.894], [5.108, 6.919, 14.762], [4.202, 7.965, 20.581], [4.234, 2.709, 22.53], [5.59, 0.713, 16.333], [7.022, 4.216, 13.73], [0.066, 6.176, 18.998], [7.435, 9.9, 12.471], [3.624, 3.394, 13.636], [3.632, 0.364, 15.239], [3.294, 0.895, 13.233], [4.0, 8.307, 13.68], [1.879, 6.991, 14.106], [9.902, 7.37, 12.06]]}, "structure_after_r2SCAN": {"cell_angstrom": [10.5, 10.5, 28.0], "elements": "O Si O Si O O O Si Si Si Si O O O O O O O Si O O O O O O O O Si Si O O O Si Si Si Si O O O O O Si O Si Si O O Si O O O Si Si Si O O Si O O O O O O O O O O Si Si O O Si O O O O Hf O Hf O Hf O O O O O O O Hf O O O O Hf O Hf Hf Hf Hf Hf O O O O O O O O Hf Hf O O O O O O O O Hf Hf O O Hf O Hf O O Hf O Hf O Hf O O Hf O Hf O Hf Hf O Hf O O O Ho O Ho Ho Ho O O O O", "tags": "1110001101110111100011001101110100101100111100011110000000010000010000011221121111111212211212212211222212111121112221121222222221121121221211221111111111", "positions_angstrom": [[0.532, 4.95, 11.923], [1.859, 1.121, 12.356], [6.449, 2.524, 10.008], [8.991, 2.382, 6.512], [5.299, 9.043, 7.411], [9.316, 6.219, 5.426], [2.873, 7.244, 11.253], [9.479, 1.269, 11.376], [4.609, 7.704, 7.994], [1.091, 3.652, 11.171], [5.416, 1.975, 11.177], [1.859, 0.587, 10.796], [9.418, 9.768, 7.773], [0.262, 4.269, 16.244], [6.954, 5.807, 9.924], [3.141, 4.809, 12.118], [4.085, 5.381, 9.738], [3.86, 3.095, 8.299], [1.38, 1.75, 6.871], [6.755, 5.609, 5.418], [1.898, 2.773, 12.283], [5.069, 7.754, 9.571], [10.026, 8.776, 5.425], [5.055, 3.831, 6.159], [5.837, 0.516, 11.664], [8.588, 0.978, 10.065], [8.08, 2.36, 7.866], [3.796, 5.91, 11.247], [9.629, 5.705, 11.656], [1.374, 8.967, 12.312], [10.437, 7.407, 7.623], [5.514, 2.974, 12.48], [5.292, 5.45, 6.092], [2.692, 6.386, 6.443], [2.854, 1.15, 9.601], [8.342, 5.941, 9.051], [5.265, 6.402, 11.829], [9.562, 5.568, 10.008], [0.071, 2.704, 6.784], [8.96, 0.892, 5.807], [1.88, 3.964, 9.789], [2.6, 7.944, 12.686], [10.386, 2.532, 10.904], [-0.012, 8.686, 11.498], [9.948, 10.167, 6.275], [8.339, 5.241, 7.611], [8.464, 3.611, 5.593], [7.442, 1.592, 9.127], [9.572, 10.033, 11.723], [0.49, 0.952, 13.215], [8.479, 4.927, 12.408], [4.161, 2.634, 6.777], [5.199, 0.071, 7.926], [8.218, 5.172, 5.992], [0.951, 0.298, 6.272], [2.693, 2.35, 6.105], [10.4, 7.28, 5.992], [2.547, 5.174, 7.536], [3.906, 0.121, 8.904], [0.069, 8.58, 9.894], [8.208, 7.57, 8.892], [5.4, 6.366, 7.459], [3.919, 6.022, 5.408], [6.625, 0.3, 8.633], [1.715, 1.569, 8.434], [3.891, 2.047, 10.554], [4.995, 1.237, 6.8], [9.597, 8.398, 8.623], [3.162, 4.442, 8.864], [3.12, 7.67, 7.337], [1.366, 6.71, 5.591], [6.191, 7.099, 10.593], [4.855, 5.052, 14.206], [1.832, 9.685, 22.175], [1.833, 6.187, 22.18], [10.491, 1.351, 16.222], [4.699, 4.306, 17.926], [1.83, 2.685, 22.176], [8.285, 7.152, 15.615], [8.487, 1.594, 12.623], [6.666, 9.612, 16.773], [2.86, 4.094, 17.478], [8.413, 2.882, 17.906], [5.173, 6.207, 18.457], [3.966, 7.267, 16.03], [4.237, 4.438, 20.166], [7.053, 8.154, 11.412], [9.486, 4.443, 20.165], [2.983, 7.936, 21.751], [5.255, 9.272, 18.123], [0.449, 2.697, 18.481], [9.49, 7.935, 20.166], [0.119, 9.844, 18.494], [2.979, 0.936, 21.748], [6.758, 0.938, 20.362], [1.879, 7.686, 15.644], [0.397, 9.685, 20.646], [5.648, 6.187, 20.65], [3.975, 7.743, 18.048], [10.2, 7.982, 17.976], [9.483, 0.942, 20.163], [1.512, 4.438, 20.361], [9.523, 9.689, 22.114], [9.521, 2.69, 22.116], [8.271, 8.347, 17.309], [9.525, 6.187, 22.122], [7.151, 6.266, 14.234], [5.776, 3.924, 16.292], [9.637, 1.116, 18.061], [9.572, 4.525, 17.837], [6.762, 4.438, 20.36], [2.853, 2.2, 15.37], [2.054, 9.539, 15.445], [1.981, 7.797, 17.712], [4.233, 0.937, 20.166], [7.084, 6.187, 22.179], [4.274, 9.688, 22.124], [10.327, 7.523, 15.939], [6.78, 2.308, 16.786], [8.228, 0.938, 21.748], [8.337, 10.014, 14.572], [4.274, 6.185, 22.119], [8.233, 7.936, 21.75], [1.517, 7.936, 20.36], [2.979, 4.435, 21.75], [7.081, 2.689, 22.177], [6.764, 7.936, 20.362], [5.644, 2.688, 20.65], [7.083, 9.686, 22.176], [9.35, 1.158, 14.499], [7.865, 0.527, 17.439], [5.645, 9.686, 20.651], [6.407, 8.244, 15.372], [8.306, 5.644, 16.821], [0.394, 2.688, 20.647], [7.954, 2.548, 15.069], [8.231, 4.438, 21.749], [1.508, 0.936, 20.359], [1.52, 2.887, 16.682], [0.396, 6.188, 20.65], [5.619, 2.646, 18.514], [5.17, 6.937, 14.261], [4.239, 7.943, 20.169], [4.271, 2.687, 22.118], [5.675, 0.691, 15.946], [7.014, 4.129, 13.692], [0.08, 6.133, 18.577], [7.378, 9.916, 12.462], [3.655, 3.388, 13.542], [3.694, 0.216, 14.958], [3.273, 0.887, 13.059], [3.995, 8.508, 13.381], [2.07, 6.913, 13.82], [9.811, 7.311, 12.069]]}, "notes_on_the_results": {"known_limit": "Where our DFT code holds a lanthanide's 4f shell in the core, it uses pslibrary's PAW files with an added f projector. That projector was set by agreement with VASP, so a repeat in VASP isn't wholly independent. "}, "run_times": ["melt and quench of 2 cells with the learned potential PET-MAD, 64 runs (154 atoms): 1,901 to 5,498 s each on 4 vCPUs (AMD EPYC, Intel Xeon).", "r²SCAN relaxation in our DFT code, 128 runs (154 atoms): 103 to 530 s each on 16 vCPUs (AMD EPYC, Intel Xeon).", "HSE06 single point in our DFT code, 4 runs (154 atoms): 610 to 1,066 s each on 16 vCPUs (AMD EPYC, Intel Xeon)."]}